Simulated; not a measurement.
{"formula": "AuBiSb2", "space_group": "C2/m", "property": "Mössbauer parameters", "of": {"nucleus": "121Sb"}, "method": {"name": "r²SCAN+rVV10", "program": "dft", "known_error": "In our tests its isomer shifts missed 16 measured ones by 0.5 mm/s on average, and its quadrupole couplings missed 83 measured ones of various elements, three of them Sb's, by 10% in the median."}, "notes": ["The parameters are for atoms at rest. Velocities are for the γ ray of 37.13 keV. The coupling is eQVzz, for the ground level's tabulated quadrupole moment Q of −543 mb (Stone, IAEA, INDC(NDS)-0833, 2021).", "The isomer shift is against InSb, from the density at the nucleus by a straight line that is fitted to the measured shifts of 16 sites. In our tests that line put InSb itself at +0.47 mm/s, and not at zero. How well it ranks similar crystals hasn't been tested.", "Spin–orbit coupling is left out, which can move the gradients at and beside Au, Bi and Sb. In our tests it moved some heavy elements' by next to nothing, and Bi's in Bi₂Se₃ by over half."], "values": {"sites": {"Sb": {"isomer_shift_mm_per_s": -1.82, "quadrupole_coupling_mm_per_s": 2.78, "Vzz_1e21_V_per_m2": -6.34, "asymmetry": 0.16, "Vzz_axis": "towards a neighbouring Au"}}}, "structure": {"cell": {"a": 12.5, "b": 4.137, "c": 4.395, "beta": 109.17}, "sites": [["Au", "2a", 0, 0, 0], ["Bi", "2d", 0, 0.5, 0.5], ["Sb", "4i", 0.2311, 0, 0.205]], "relaxed_in": "r²SCAN+rVV10", "starting_structure": "a calculated one from the Alexandria database"}, "ground_state": {"method": "r²SCAN+rVV10", "program": "dft", "energy_above_hull_meV_per_atom": 53, "magnetic_order": "none"}, "notes_on_the_results": {"notes": ["By Löwdin's projections, Sb's valence shell holds 1.75 s and 3.27 p electrons, of which the p orbital along the axis of Vzz holds 1.18 electrons, and the two across it 1.05 each on average. These counts move charge from anions to cations, so they compare only between sites with like neighbours, and to about 0.03 electron. In our tests an imbalance of under 0.2 electron followed the gradient poorly. In a few test crystals an s electron was worth about −19 mm/s of shift, and a p electron +1."]}, "run_times": {"this_property": ["r²SCAN+rVV10 single point with electric field gradients, 2 runs (4 atoms): 18 s (3,840 k-points) and 44 s (10,530 k-points) on 16 vCPUs (AMD EPYC).", "r²SCAN+rVV10 single point (4 atoms, 2,048 k-points): 19 s on 16 vCPUs (AMD EPYC).", "Together these used 22 vCPU-minutes."]}}